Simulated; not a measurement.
{"formula": "Ti6GaSb", "space_group": "Pm-3", "property": "a calculation that gave no result", "of": {"calculation": "the spins' linear response", "settings": {"transition": "Néel", "functional": "r2SCAN"}}, "method": {"name": "the spins' linear response, for the crystal as relaxed in r²SCAN", "program": "dft"}, "notes": ["The remaining notes are on the crystal's structure and ground state.", "r²SCAN can give a metal moments that are too large, or that the real one lacks, and can choose the wrong order."], "caution": "The crystal's structure or ground state is in some doubt; see the notes after the results.", "structure": {"cell": {"a": 5.147}, "sites": [["Ti", "6f", 0.2444, 0, 0.5], ["Ga", "1a", 0, 0, 0], ["Sb", "1b", 0.5, 0.5, 0.5]], "relaxed_in": "r²SCAN", "starting_structure": "a calculated one from the Open Quantum Materials Database"}, "ground_state": {"method": "r²SCAN", "program": "dft", "energy_above_hull_meV_per_atom": 18, "magnetic_order": "antiferromagnetic"}, "notes_on_the_results": {"notes": ["The calculation in r²SCAN gave no ordering temperature. The response couldn't be completed, as happens where a moment dies on the finer mesh or the state is unstable, so there are no values.", "The remaining notes are on the crystal's structure and ground state.", "In its magnetic order, a distortion strains the crystal by up to 0.4%, which is averaged out in the structure that is given."]}, "run_times": {"this_calculation": ["r²SCAN single point (16 atoms, 54 k-points, spin-polarised, light settings): 24 s on 4 vCPUs (AMD EPYC).", "r²SCAN single point with exchange couplings, stopped by an error (16 atoms, 432 k-points, spin-polarised): 1.8 h on 16 vCPUs (AMD EPYC).", "Together these used 28 vCPU-hours."]}}